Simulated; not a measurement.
{"material": "amorphous Ga₂O₃", "defect": "interstitial O", "method": "These results are calculated by density functional theory, in the hybrid HSE06 unless a key names another functional. The film is modelled by 6 periodic cells, with no surface, which were chosen from 8 for a low energy and a wide gap. First the learned potential PET-MAD-S 1.6 quenched them from the melt at about 50 K/ps, with springs to keep hot anions from pairing. r²SCAN then aged each by keeping whichever of over 100 local disturbances lowered it, and r²SCAN+rVV10 relaxed it to zero stress. Plain r²SCAN then relaxed its atoms once more. Each site is a random hollow of a cell. The film only relaxes about the defect, and isn't melted or annealed with it. The search can move the defect by a bond or more, and to another place at each charge. Our plane-wave PAW DFT code relaxed each charge at fixed volume and spin, first in r²SCAN (500 eV) from distorted starts and from the neighbouring charges' structures, and then in HSE06 (450 eV) from the best of those, at the k-point (¼, ¼, ¼), with Γ too for the band edges. Spin–orbit coupling and zero-point motion are left out. Charged cells have Kumagai and Oba's correction, and vertical levels that of Gake et al., both in our own code, with the film's dielectric constants from perturbation theory in r²SCAN, at Γ in one to three of its cells.", "known_error": "In our tests, mostly on vacancies, H and main-group guests in oxides and nitrides, a site's thermodynamic level in HSE06 moved by 0.05 eV in VASP at the same structures (root mean square), by 0.2 in a cell four times as large, and by 0.2 with 60% more starts, which moved a mean of six sites by 0.1. Most hardly moved, and a few by 1 eV or more. Those starts moved HSE06's vertical levels by 0.4 eV, and formation energies in both HSE06 and r²SCAN by 0.2, apart from two sites in Si₃N₄. Where we compared them, HSE06's gaps of such cells lay from about 1.5 eV under measured ones (SiO₂ and AlN) to about 1 over (Nb₂O₅), so whether a level near an edge is in a real film's gap isn't settled.", "check_against_measurements": "In HSE06, eleven vertical levels in amorphous oxides were 0.9 eV from measured absorption, photoemission and detrapping energies (root mean square), which misses our bar of 0.6, though an absorption also has the attraction that these leave out. The error in a change was 1.2 eV, against 2.1 for predicting none. HSE06's thermodynamic levels in two silicate glasses failed against redox potentials in melts: under 80% of pairs were in order, and changes were worse than predicting none. A melt compensates each charge and these cells don't, and the errors follow the defect's charge, by about 1 eV for each unit.", "definitions": "A level is the Fermi level at which two relaxed charges are equal in energy, whatever barrier lies between them. A vertical level keeps the atoms of its first charge, and has no attraction between electron and hole. Each method's edges are its own highest filled and lowest empty levels of the same cell with nothing added. They can be tail states, and they and the film's own traps can lie on the miscoordinated atoms that a fast quench leaves. U is the level at which a charge gains an electron less that at which it loses one. It is given only at sites where every carrier is on or beside the defect, so its mean needn't be the difference of the mean levels. A carrier counts as spread if under about half of it lies in a sphere of 15 atoms' volume. So small a cell can't hold a shallow, hydrogen-like state. A state with no unpaired electron is spin-restricted. Each method has its own state of each charge, which is the lowest that it found, except that one with a spread carrier has to be 0.7 eV lower to count, and one with a carrier trapped elsewhere 0.5 eV. Charges that weren't tried can be lower, as the film itself can trap further carriers. A bond is any contact within 0.45 Å of the covalent radii's sum that no third atom bridges at over 80°. Formation energies have the Fermi level at the method's own valence edge, and exchange atoms with O₂ molecules. They leave out what the glass itself gained, where undoing the defect shows a gain. An atom's spin or share is that in its Voronoi cell.", "charges_tried": ["+1", "0", "−1", "−2"], "site": "1 of 6", "place_angstrom": [10.54, 2.34, 2.81], "the_host_cells_atoms_by_number_of_bonds_in_r2scan": {"Ga": {"4": 16, "5": 20, "6": 6}, "O": {"2": 1, "3": 50, "4": 12}}, "structure_before_relaxing_made_from_the_r2scan_host": {"lattice_angstrom": [[11.111, 0.098, 0.059], [0.102, 10.433, 0.263], [0.052, 0.265, 10.515]], "positions_angstrom": {"Ga1": [1.2, 8.9, 10.68], "Ga2": [6.72, 6.31, 1.29], "Ga3": [4.69, 10.46, 4.02], "Ga4": [2.4, 1.36, 5.32], "Ga5": [0.75, 6.71, 3.29], "Ga6": [3.93, 7.1, 3.35], "Ga7": [7.64, 6.76, 4.57], "Ga8": [7.87, 10.58, 6.47], "Ga9": [4.87, 10.24, 7.3], "Ga10": [8.64, 5.41, 9.49], "Ga11": [9.61, 8.95, 4.11], "Ga12": [8.02, 1.93, 9.23], "Ga13": [0.39, 2.63, 6.72], "Ga14": [7.77, 4.08, 3.4], "Ga15": [0.97, 6.97, 7.98], "Ga16": [3.79, 9.96, 0.9], "Ga17": [10.51, 0.43, 1.22], "Ga18": [8.23, 3.24, 6.55], "Ga19": [3.12, 8.26, 6.11], "Ga20": [4.16, 3.68, 3.56], "Ga21": [2.59, 4.76, 1.36], "Ga22": [6.22, 7.37, 7.66], "Ga23": [4.3, 7.14, -0.04], "Ga24": [2.93, 4.66, 9.01], "Ga25": [0.08, 9.61, 6.34], "Ga26": [8.02, 1.29, 3.11], "Ga27": [6.53, 9.09, 2.54], "Ga28": [5.93, 2.19, 5.08], "Ga29": [11.17, 5.56, 0.23], "Ga30": [2.01, 1.66, 2.13], "Ga31": [10.14, 5.52, 5.84], "Ga32": [9.03, 7.78, 7.33], "Ga33": [10.0, 10.26, 9.36], "Ga34": [2.04, 0.91, 8.44], "Ga35": [4.84, 1.81, 9.4], "Ga36": [6.63, 9.51, 9.96], "Ga37": [2.34, 5.07, 5.67], "Ga38": [6.11, 4.3, 9.17], "Ga39": [0.19, 2.93, 9.98], "Ga40": [1.76, 9.59, 3.54], "Ga41": [5.45, 4.99, 6.27], "Ga42": [9.3, 7.79, 1.32], "O43": [0.67, 5.65, 4.84], "O44": [8.42, 4.74, 5.06], "O45": [9.87, 1.63, 9.94], "O46": [1.35, 1.06, 3.73], "O47": [4.57, 8.45, 7.22], "O48": [9.44, 6.3, 0.33], "O49": [6.98, 5.29, 10.53], "O50": [6.32, 3.35, 6.48], "O51": [10.19, 9.11, 7.94], "O52": [9.38, 10.47, 2.79], "O53": [3.31, 0.21, 2.27], "O54": [7.96, 6.62, 8.27], "O55": [5.05, 6.97, 1.65], "O56": [0.92, 10.22, 9.39], "O57": [5.86, 0.36, 5.68], "O58": [6.41, 2.52, 10.02], "O59": [6.35, 0.44, 2.95], "O60": [6.27, 6.57, 5.77], "O61": [1.62, 4.32, 10.32], "O62": [8.36, 1.51, 7.41], "O63": [7.78, 8.47, 3.81], "O64": [10.22, 7.58, 2.89], "O65": [8.16, 10.44, 9.82], "O66": [10.25, 4.5, 9.85], "O67": [0.38, 8.89, 4.62], "O68": [3.64, 5.74, 10.38], "O69": [8.52, 2.85, 2.34], "O70": [0.92, 5.52, 1.83], "O71": [4.03, 4.3, 5.38], "O72": [4.33, 3.49, 8.84], "O73": [3.28, 6.74, 5.17], "O74": [3.1, 8.75, 10.64], "O75": [2.18, 5.53, 7.55], "O76": [7.44, 8.9, 7.27], "O77": [5.54, 0.32, 8.58], "O78": [3.28, 0.93, 7.07], "O79": [2.23, 7.81, 2.95], "O80": [1.09, 9.78, 1.73], "O81": [7.93, 3.86, 8.5], "O82": [5.6, 9.77, 0.94], "O83": [10.49, 6.39, 7.51], "O84": [9.42, 10.05, 5.62], "O85": [0.97, 7.19, 9.83], "O86": [3.13, 3.08, 2.04], "O87": [3.21, 1.14, 9.99], "O88": [0.48, 1.89, 1.13], "O89": [9.24, 7.21, 5.5], "O90": [3.11, 9.82, 5.07], "O91": [5.81, 7.92, 9.49], "O92": [5.99, 3.47, 3.66], "O93": [4.11, 1.82, 4.41], "O94": [7.49, 8.07, 1.14], "O95": [7.46, 5.83, 2.9], "O96": [3.5, 5.32, 2.93], "O97": [1.15, 2.55, 8.43], "O98": [0.75, 0.82, 6.42], "O99": [10.28, 9.09, 0.47], "O100": [5.37, 5.64, 8.01], "O101": [1.76, 3.19, 5.65], "O102": [7.83, 1.84, 4.92], "O103": [1.56, 8.43, 7.06], "O104": [5.03, 8.63, 3.61], "O105": [10.06, 3.75, 6.6], "O106": [10.54, 2.34, 2.81]}}, "gap_in_hse06_ev": 3.86, "gap_in_r2scan_ev": 2.68, "levels": [{"charges": "+1/0", "above_valence_edge_in_hse06_ev": 2.18, "below_conduction_edge_in_hse06_ev": 1.68, "above_valence_edge_in_r2scan_ev": 1.27}, {"charges": "0/−1", "above_valence_edge_in_hse06_ev": 3.27, "below_conduction_edge_in_hse06_ev": 0.59, "above_valence_edge_in_r2scan_ev": 2.11}, {"charges": "−1/−2", "above_valence_edge_in_hse06_ev": 2.37, "below_conduction_edge_in_hse06_ev": 1.5, "above_valence_edge_in_r2scan_ev": 1.53}, {"charges": "0/−2", "above_valence_edge_in_hse06_ev": 2.82, "below_conduction_edge_in_hse06_ev": 1.05, "above_valence_edge_in_r2scan_ev": 1.82}], "vertical_levels": [{"from_charge": "+1", "to_charge": "0", "above_valence_edge_in_hse06_ev": 4.17, "below_conduction_edge_in_hse06_ev": -0.3, "notes_on_hse06": ["Here it lies within the conduction band."]}, {"from_charge": "0", "to_charge": "+1", "above_valence_edge_in_hse06_ev": 0.28, "below_conduction_edge_in_hse06_ev": 3.58}, {"from_charge": "−1", "to_charge": "−2", "above_valence_edge_in_hse06_ev": 4.24, "below_conduction_edge_in_hse06_ev": -0.37, "notes_on_hse06": ["Here it lies within the conduction band."]}, {"from_charge": "−2", "to_charge": "−1", "above_valence_edge_in_hse06_ev": 0.5, "below_conduction_edge_in_hse06_ev": 3.36}], "u_by_charge_in_hse06_ev": {"0": 1.09, "−1": -0.9}, "states_in_hse06": [{"charge": "+1", "unpaired_electrons": 1, "carriers": "on or beside the defect", "lowest_of_the_charges_tried_at_fermi_levels": "below 2.18 eV", "formation_energy_in_hse06_ev": -1.68, "formation_energy_in_r2scan_ev": -0.88, "correction_included_in_hse06_ev": 0.2, "bonds_of_the_added_O": "O at 1.29, Ga at 2.11 Å", "O_atoms_that_moved_over_1.2_angstrom_and_may_have_moved_the_defect": 1, "new_bonds_between_anions": ["O69–O106 at 1.29 Å"], "atoms_with_most_spin": [{"atom": "O106", "spin": 0.51}, {"atom": "O69", "spin": 0.47, "from_the_added_atom_angstrom": 1.3, "bonds": "O at 1.29, Ga at 1.94 Å"}], "unpaired_electrons_tried_in_either_method": [1, 3], "starts": {"HSE06": 2, "r²SCAN": 21}, "largest_force_ev_per_angstrom": 0.01, "relaxed_positions_of_atoms_that_moved_over_0.15_angstrom": {"Ga8": [7.86, 10.51, 6.69], "Ga14": [7.7, 4.04, 3.63], "Ga25": [0.35, 9.58, 6.45], "Ga26": [8.11, 0.9, 3.48], "O44": [8.46, 4.95, 5.15], "O51": [10.07, 9.35, 7.69], "O52": [9.37, 10.28, 2.69], "O57": [6.02, 0.57, 5.82], "O67": [0.25, 9.03, 4.71], "O69": [8.76, 3.48, 2.1], "O84": [8.92, 10.34, 5.22], "O89": [9.25, 7.36, 5.52], "O92": [5.92, 3.45, 3.52], "O102": [7.91, 2.39, 4.61], "O106": [8.64, 2.21, 1.92]}}, {"charge": "0", "unpaired_electrons": 0, "carriers": "on or beside the defect", "lowest_of_the_charges_tried_at_fermi_levels": "above 2.18 eV and below 2.82 eV", "formation_energy_in_hse06_ev": 0.51, "formation_energy_in_r2scan_ev": 0.39, "bonds_of_the_added_O": "O at 1.43, Ga at 1.91, Ga at 2.00 Å", "O_atoms_that_moved_over_1.2_angstrom_and_may_have_moved_the_defect": 1, "new_bonds_between_anions": ["O69–O106 at 1.43 Å"], "other_minima": [{"uncorrected_energy_over_this_in_hse06_ev": 0.61, "unpaired_electrons": 0}], "unpaired_electrons_tried_in_either_method": [0, 2], "starts": {"HSE06": 3, "r²SCAN": 26}, "largest_force_ev_per_angstrom": 0.014, "relaxed_positions_of_atoms_that_moved_over_0.15_angstrom": {"Ga3": [4.58, 10.47, 3.92], "Ga8": [7.87, 10.5, 6.68], "Ga11": [9.51, 8.79, 4.17], "Ga14": [7.8, 3.93, 3.52], "Ga17": [10.31, 0.7, 1.36], "Ga25": [0.32, 9.57, 6.45], "Ga26": [8.12, 0.84, 3.46], "Ga40": [1.58, 9.62, 3.52], "O44": [8.46, 4.89, 5.13], "O48": [9.37, 6.26, 0.46], "O51": [10.04, 9.37, 7.69], "O52": [9.25, 10.01, 2.59], "O57": [6.02, 0.55, 5.84], "O59": [6.32, 0.34, 3.1], "O63": [7.69, 8.27, 3.76], "O67": [0.21, 9.02, 4.7], "O69": [8.96, 3.38, 2.19], "O80": [0.88, 9.85, 1.73], "O84": [8.91, 10.3, 5.19], "O92": [5.94, 3.42, 3.52], "O95": [7.38, 5.69, 2.98], "O99": [10.29, 8.85, 0.24], "O102": [7.89, 2.34, 4.66], "O106": [8.94, 1.95, 2.14]}}, {"charge": "−1", "unpaired_electrons": 1, "carriers": "on or beside the defect", "formation_energy_in_hse06_ev": 3.78, "formation_energy_in_r2scan_ev": 2.5, "correction_included_in_hse06_ev": 0.09, "bonds_of_the_added_O": "Ga at 1.86, Ga at 1.93 Å", "O_atoms_that_moved_over_1.2_angstrom_and_may_have_moved_the_defect": 2, "atoms_with_most_spin": [{"atom": "O106", "spin": 0.58}, {"atom": "O69", "spin": 0.36, "from_the_added_atom_angstrom": 2.1, "bonds": "Ga at 1.81, Ga at 1.83 Å"}], "other_minima": [{"uncorrected_energy_over_this_in_hse06_ev": 1.35, "unpaired_electrons": 1, "carriers": "some spread over the cell"}], "unpaired_electrons_tried_in_either_method": [1], "starts": {"HSE06": 2, "r²SCAN": 22}, "largest_force_ev_per_angstrom": 0.049, "relaxed_positions_of_atoms_that_moved_over_0.15_angstrom": {"Ga2": [6.92, 6.27, 1.38], "Ga3": [4.56, 10.48, 3.92], "Ga8": [7.88, 10.51, 6.66], "Ga11": [9.51, 8.78, 4.19], "Ga14": [7.82, 3.98, 3.61], "Ga15": [1.08, 6.85, 8.14], "Ga17": [10.3, 0.71, 1.34], "Ga20": [4.16, 3.82, 3.42], "Ga21": [2.42, 4.75, 1.23], "Ga24": [3.07, 4.68, 9.0], "Ga25": [0.35, 9.53, 6.43], "Ga26": [8.1, 0.89, 3.42], "Ga29": [10.15, 4.87, 1.47], "Ga39": [0.28, 3.05, 9.96], "Ga40": [1.54, 9.62, 3.45], "Ga42": [9.29, 8.04, 1.45], "O44": [8.41, 4.93, 5.28], "O48": [8.98, 6.18, 0.84], "O51": [10.03, 9.41, 7.65], "O52": [9.27, 9.86, 2.47], "O54": [8.01, 6.7, 8.44], "O56": [0.98, 10.12, 9.28], "O57": [6.02, 0.57, 5.84], "O59": [6.33, 0.35, 3.1], "O61": [1.8, 4.14, 10.21], "O63": [7.68, 8.27, 3.78], "O64": [10.19, 7.4, 2.98], "O66": [10.09, 4.43, 10.26], "O67": [0.2, 9.03, 4.68], "O69": [9.42, 3.81, 2.74], "O70": [0.74, 5.29, 1.94], "O74": [3.12, 8.72, 10.8], "O80": [0.82, 9.8, 1.67], "O84": [8.9, 10.33, 5.13], "O85": [1.29, 7.12, 9.87], "O89": [9.23, 7.33, 5.58], "O92": [5.94, 3.41, 3.47], "O95": [7.26, 5.7, 3.1], "O96": [3.31, 5.4, 2.83], "O99": [10.3, 8.6, 0.07], "O102": [7.86, 2.36, 4.66], "O106": [8.91, 1.85, 2.06]}}, {"charge": "−2", "unpaired_electrons": 0, "lowest_of_the_charges_tried_at_fermi_levels": "above 2.82 eV", "formation_energy_in_hse06_ev": 6.15, "formation_energy_in_r2scan_ev": 4.02, "correction_included_in_hse06_ev": 0.4, "bonds_of_the_added_O": "Ga at 1.84, Ga at 1.88, Ga at 1.97 Å", "O_atoms_that_moved_over_1.2_angstrom_and_may_have_moved_the_defect": 2, "unpaired_electrons_tried_in_either_method": [0], "starts": {"HSE06": 3, "r²SCAN": 15}, "largest_force_ev_per_angstrom": 0.02, "relaxed_positions_of_atoms_that_moved_over_0.15_angstrom": {"Ga2": [6.65, 6.51, 1.28], "Ga3": [4.73, 10.12, 4.02], "Ga7": [7.12, 7.42, 4.4], "Ga11": [9.71, 8.97, 4.25], "Ga14": [7.7, 4.37, 3.47], "Ga17": [10.41, 0.29, 1.4], "Ga24": [2.8, 4.55, 9.0], "Ga25": [0.17, 9.58, 6.48], "Ga26": [8.78, 1.64, 3.09], "Ga27": [7.11, 10.01, 2.22], "Ga28": [6.05, 1.99, 4.64], "Ga30": [1.97, 1.54, 2.06], "Ga31": [9.98, 5.57, 5.73], "Ga32": [8.99, 7.89, 7.2], "O45": [9.87, 1.74, 9.5], "O50": [6.31, 3.26, 6.2], "O51": [10.28, 9.02, 8.07], "O52": [8.49, 11.15, 1.71], "O53": [3.33, 0.01, 2.28], "O55": [4.93, 7.07, 1.58], "O59": [5.99, 0.67, 3.05], "O62": [8.2, 1.58, 7.29], "O63": [7.89, 8.94, 3.61], "O65": [8.17, 10.44, 9.61], "O67": [0.5, 8.78, 4.78], "O69": [8.9, 3.37, 2.6], "O73": [3.11, 6.72, 5.17], "O82": [5.73, 9.96, 0.86], "O83": [10.45, 6.52, 7.3], "O84": [9.48, 9.88, 5.88], "O88": [0.39, 1.76, 1.04], "O89": [8.98, 7.3, 5.33], "O92": [6.01, 3.54, 3.48], "O94": [7.53, 8.18, 1.03], "O95": [7.3, 6.12, 2.98], "O102": [7.93, 1.67, 4.73], "O103": [1.64, 8.44, 7.21], "O104": [5.24, 8.27, 3.91], "O106": [10.07, 0.29, 3.21]}}]}